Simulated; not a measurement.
{"formula": "C20H18F4N2NiO6", "space_group": "P-1", "property": "dielectric response", "method": {"name": "r²SCAN+rVV10 finite displacements for the vibrations and the Born charges, by forces and Berry phases, and HSE06 perturbation theory for the electronic permittivity, at 0 K, in its magnetic order", "program": "dft", "known_error": "In our tests of this method on magnetic insulators in which HSE06 gave a value, most of them with a U, the electronic permittivity was typically 5% from the measured one (12 crystals, whose mean errors reached 10%), and the static one typically 7% (15, many measured at room temperature, whose mean errors reached 21%), but no tested crystal was molecular or hydrogen-bonded or was made of layers or chains."}, "notes": ["Perturbation theory here doesn't take r²SCAN with spin, so the electronic permittivity is HSE06's, on the same structure.", "Harmonic stretches of bonds to H lie several per cent above the real ones.", "Any group that turns in the real crystal, and would add to the static permittivity, is held here in one orientation.", "The indices and the reflectance, at normal incidence, hold well below the gap and above the vibrations, and the polarisability is by Clausius and Mossotti's relation. A single permittivity is a mean over directions, and the single index and the reflectance follow from the mean electronic permittivity. The principal indices are listed lowest first, and the birefringence is their spread.", "Tensors have x along a and y in the plane of a and b, and a Born tensor is that of the atom at its site's listed position, with a row for each direction of the field. An element's sites are numbered in the structure's order.", "The listed frequencies are harmonic, at Γ and transverse, with each degenerate set given once. Stability away from Γ wasn't calculated.", "The remaining notes are on the crystal's structure and ground state.", "Without a U, the gap in r²SCAN+rVV10 of a compound with moments on an open d shell can be several times too narrow.", "r²SCAN+rVV10 can choose the wrong magnetic order, or give one to a crystal that really has none."], "caution": "Some of these results are doubtful; see the notes after them.", "structure": {"cell": {"a": 7.04, "b": 9.173, "c": 9.312, "alpha": 103.7, "beta": 100.35, "gamma": 115.22}, "sites": [["N", "2i", 0.1207, 0.1978, 0.9066], ["H", "2i", 0.0848, 0.3703, 0.0708], ["H", "2i", 0.1701, 0.0467, 0.7318], ["H", "2i", 0.2577, 0.6127, 0.9802], ["H", "2i", 0.3422, 0.167, 0.2233], ["H", "2i", 0.3481, 0.8718, 0.0381], ["H", "2i", 0.3403, 0.9183, 0.2337], ["H", "2i", 0.3356, 0.273, 0.6198], ["H", "2i", 0.3883, 0.565, 0.7477], ["H", "2i", 0.4146, 0.9584, 0.8088], ["Ni", "1a", 0, 0, 0], ["C", "2i", 0.056, 0.3892, 0.4054], ["C", "2i", 0.0911, 0.6699, 0.5141], ["C", "2i", 0.1201, 0.2723, 0.3062], ["C", "2i", 0.1449, 0.5613, 0.4209], ["C", "2i", 0.1443, 0.3539, 0.9723], ["C", "2i", 0.1909, 0.1734, 0.7827], ["C", "2i", 0.2395, 0.4889, 0.9197], ["C", "2i", 0.2852, 0.3006, 0.7215], ["C", "2i", 0.3121, 0.4625, 0.7919], ["C", "2i", 0.4048, 0.9737, 0.1496], ["O", "2i", 0.0271, 0.8344, 0.8222], ["O", "2i", 0.3083, 0.2919, 0.3586], ["O", "2i", 0.3274, 0.0887, 0.122], ["F", "2i", 0.1771, 0.8338, 0.5202], ["F", "2i", 0.2789, 0.6238, 0.3396]], "relaxed_in": "r²SCAN+rVV10", "starting_structure": "a measured one from the Crystallography Open Database"}, "values": {"static_permittivity": 3.3, "electronic_permittivity": 2.53, "ionic_permittivity": 0.77, "refractive_index": 1.59, "principal_refractive_indices": [1.463, 1.62, 1.683], "birefringence": 0.22, "reflectance_below_the_gap": 0.052, "electronic_polarisability_Å3_per_formula_unit": 40.4, "static_permittivity_tensor": [[3.34, -0.06, -0.57], [-0.06, 3.28, 0.11], [-0.57, 0.11, 3.28]], "electronic_permittivity_tensor": [[2.43, -0.09, -0.32], [-0.09, 2.68, 0.04], [-0.32, 0.04, 2.49]], "born_charges_e": [{"site": "N", "mean": -0.45, "tensor": [[-0.32, -0.02, 0.07], [-0.06, -0.67, 0.12], [0.07, 0.13, -0.37]]}, {"site": "H1", "mean": 0.12, "tensor": [[0.09, -0.01, 0.07], [0.01, 0.16, -0.07], [0.05, -0.06, 0.1]]}, {"site": "H2", "mean": 0.15, "tensor": [[0.12, 0.03, 0.04], [0.01, 0.22, -0.01], [0.04, -0.01, 0.09]]}, {"site": "H3", "mean": 0.09, "tensor": [[0.16, 0.05, 0.07], [0.02, 0.04, -0.04], [0.05, -0.03, 0.08]]}, {"site": "H4", "mean": 0.75, "tensor": [[0.81, -0.28, -0.75], [-0.22, 0.58, 0.5], [-0.47, 0.31, 0.85]]}, {"site": "H5", "mean": 0.02, "tensor": [[0.1, 0.1, 0.07], [0.04, 0.02, -0.16], [0.01, -0.06, -0.05]]}, {"site": "H6", "mean": -0.04, "tensor": [[0, 0.05, 0.04], [-0.02, -0.09, 0.18], [0.08, 0.1, -0.03]]}, {"site": "H7", "mean": 0.16, "tensor": [[0.18, 0.03, 0.09], [0.03, 0.12, -0.03], [0.04, -0.06, 0.18]]}, {"site": "H8", "mean": 0.12, "tensor": [[0.19, 0.04, 0.03], [0.03, 0.05, 0.04], [0.03, 0.05, 0.13]]}, {"site": "H9", "mean": 0.0, "tensor": [[-0.08, -0.03, -0.1], [0.02, 0, 0.03], [-0.06, 0.01, 0.08]]}, {"site": "Ni", "mean": 1.89, "tensor": [[1.62, 0.04, -0.03], [-0.04, 2.01, 0.12], [-0.04, 0.1, 2.03]]}, {"site": "C1", "mean": -0.25, "tensor": [[-0.28, 0.09, 0.16], [0.13, -0.18, -0.07], [0.12, -0.08, -0.3]]}, {"site": "C2", "mean": 0.64, "tensor": [[0.21, 0.11, 0.03], [-0.26, 1.57, 0.13], [-0.09, -0.09, 0.13]]}, {"site": "C3", "mean": 1.88, "tensor": [[2.3, -0.39, 0.06], [-0.2, 0.82, 1.05], [0.4, 1.03, 2.51]]}, {"site": "C4", "mean": 0.69, "tensor": [[0.73, 0.43, -0.62], [0.7, 0.7, -0.52], [-0.52, -0.39, 0.65]]}, {"site": "C5", "mean": 0.15, "tensor": [[0.11, 0.19, -0.16], [-0.09, 0.2, 0.15], [-0.08, -0.24, 0.15]]}, {"site": "C6", "mean": 0.17, "tensor": [[0.07, -0.19, -0.08], [0.11, 0.35, -0.21], [-0.11, 0.17, 0.11]]}, {"site": "C7", "mean": -0.17, "tensor": [[-0.21, -0.24, 0.04], [-0.02, -0.1, 0.08], [0.07, 0.27, -0.21]]}, {"site": "C8", "mean": -0.19, "tensor": [[-0.11, 0.14, -0.06], [0, -0.43, 0.03], [-0.09, -0.14, -0.03]]}, {"site": "C9", "mean": 0.11, "tensor": [[0.06, 0.01, -0.13], [-0.06, 0.15, 0], [-0.1, -0.03, 0.13]]}, {"site": "C10", "mean": 0.55, "tensor": [[0.69, -0.49, 0], [-0.37, 0.73, -0.08], [0.04, -0.16, 0.23]]}, {"site": "O1", "mean": -1.48, "tensor": [[-1.05, 0.09, 0.1], [0.02, -1.14, -0.8], [-0.06, -0.8, -2.25]]}, {"site": "O2", "mean": -1.39, "tensor": [[-2.13, 0.24, 0.19], [0.15, -0.7, -0.37], [-0.08, -0.22, -1.36]]}, {"site": "O3", "mean": -1.16, "tensor": [[-1.43, 0.49, 0.27], [0.44, -1.14, -0.33], [0.02, -0.13, -0.89]]}, {"site": "F1", "mean": -0.7, "tensor": [[-0.23, 0.04, 0.05], [0.11, -1.57, -0.11], [0.05, -0.08, -0.28]]}, {"site": "F2", "mean": -0.72, "tensor": [[-0.82, -0.52, 0.56], [-0.51, -0.7, 0.41], [0.6, 0.45, -0.66]]}], "infrared_active_frequencies_cm-1": [42, 52, 79, 91, 102, 113, 127, 140, 151, 160, 166, 192, 215, 220, 223, 236, 240, 270, 279, 306, 328, 367, 403, 429, 445, 488, 639, 657, 668, 692, 718, 736, 754, 781, 892, 907, 967, 985, 991, 1017, 1031, 1040, 1047, 1061, 1087, 1092, 1162, 1168, 1183, 1232, 1257, 1316, 1368, 1369, 1382, 1454, 1462, 1466, 1470, 1477, 1488, 1511, 1512, 1599, 1621, 1636, 3003, 3056, 3098, 3137, 3185, 3198, 3203, 3223, 3237], "permittivity_that_each_adds": [0.09, 0.07, 0.06, 0.02, 0.07, 0.0, 0.02, 0.0, 0.0, 0.04, 0.01, 0.0, 0.01, 0.0, 0.01, 0.02, 0.03, 0.03, 0.0, 0.0, 0.02, 0.02, 0.0, 0.0, 0.0, 0.01, 0.0, 0.0, 0.0, 0.0, 0.02, 0.03, 0.01, 0.0, 0.0, 0.0, 0.01, 0.0, 0.01, 0.0, 0.0, 0.01, 0.0, 0.0, 0.0, 0.0, 0.0, 0.0, 0.0, 0.0, 0.0, 0.0, 0.0, 0.01, 0.03, 0.0, 0.0, 0.0, 0.0, 0.01, 0.0, 0.0, 0.0, 0.0, 0.02, 0.0, 0.0, 0.02, 0.0, 0.0, 0.0, 0.0, 0.0, 0.0, 0.0], "other_optical_frequencies_cm-1": [37, 49, 63, 94, 103, 118, 131, 132, 144, 160, 169, 176, 185, 188, 199, 225, 243, 285, 288, 347, 377, 395, 417, 442, 448, 516, 543, 638, 643, 666, 728, 760, 770, 784, 864, 913, 958, 979, 1009, 1027, 1031, 1041, 1045, 1061, 1088, 1091, 1126, 1159, 1174, 1183, 1238, 1317, 1371, 1380, 1404, 1454, 1463, 1469, 1498, 1502, 1510, 1602, 1604, 1635, 1637, 1670, 3004, 3070, 3099, 3137, 3184, 3197, 3203, 3225, 3237], "highest_polar_longitudinal_frequency_cm-1": 3237}, "ground_state": {"method": "r²SCAN+rVV10", "program": "dft", "energy_above_hull_meV_per_atom": 294, "magnetic_order": "ferromagnetic", "kind_of_order_is_decided_in_this_method": false}, "notes_on_the_results": {"notes": ["Of the 0.77 that the ions add to the mean permittivity, 0.09 comes from the vibration at 42 cm⁻¹ (kinetic energy 72% C and 15% H), 0.07 from that at 52 cm⁻¹ (53% C, 21% O and 11% F) and 0.07 from that at 102 cm⁻¹ (53% C, 18% H and 11% O). The polar vibrations' mean frequency, weighted by what each adds and taken over inverse squares, is 88 cm⁻¹.", "The lowest optical vibration's kinetic energy is 66% C and 17% F, and the highest one's 92% H.", "The lowest vibration at Γ, at 37 cm⁻¹, is too near zero to tell whether the crystal would distort.", "The structure's symmetry forbids piezoelectricity.", "For comparison, the crystal was relaxed again and calculated wholly in PBEsol, with a U of 6.2 eV on Ni, without dispersion forces. Its volume there is 18.7% larger. Its gap on the k-mesh is then 3.42 eV. That gives a mean electronic permittivity of 2.36 and no firm static one, with the lowest vibration at 18 cm⁻¹. That relaxation, and any run in PBEsol with phonons or Berry phases, count in this record's times, but not in its values.", "The remaining notes are on the crystal's structure and ground state.", "The crystal's relaxation moved far from the starting structure.", "Its volume ends 7% smaller and its cell's a ends 11% shorter than in the measured structure from which it began. The calculation leaves out thermal and zero-point expansion.", "The magnetic order is undecided, since the lowest states are too close to rank with confidence. The spins lie 7.0 Å or more apart and hardly couple, so they would be paramagnetic at all but the lowest temperatures."]}, "run_times": {"this_property": ["r²SCAN+rVV10 finite-difference Γ-point phonons with their ground state (51 atoms, 24 k-points, spin-polarised): 61 min on 16 vCPUs (Intel Xeon).", "r²SCAN+rVV10 single point with Berry-phase polarisation, 154 runs (51 atoms, 36 k-points, spin-polarised): 19 s to 3.0 min each on 16 vCPUs, summing to 2.2 h.", "HSE06 single point (51 atoms, 8 k-points, spin-polarised): 55 s on 16 vCPUs (Intel Xeon).", "HSE06 DFPT permittivity and Born charges with their ground state (51 atoms, 8 k-points, further k-points of its own for the field's response, spin-polarised): 8.5 min on 32 vCPUs (Intel Xeon).", "PBEsol+U single point (51 atoms, 24 k-points, spin-polarised): 15 s on 16 vCPUs (Intel Xeon).", "PBEsol+U relaxation, 3 runs (51 atoms, spin-polarised): from 22 s (18 k-points, 2 steps) to 88 s (24 k-points, 21 steps) on 16 vCPUs, summing to 3.0 min.", "PBEsol+U single point with band energies, 3 runs (51 atoms, 80 k-points, spin-polarised): from 26 s (bands at 46 k-points) to 1.7 min (bands at 107 k-points) on 16 vCPUs, summing to 3.2 min.", "PBEsol+U DFPT Γ-point phonons, permittivity and Born charges with their ground state (51 atoms, 18 k-points, further k-points of its own for the field's response, spin-polarised): 5.7 min on 16 vCPUs (Intel Xeon).", "Together these used 59 vCPU-hours."]}}